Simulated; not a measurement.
{"formula": "SnSbF5", "space_group": "Pbcm", "property": "Mössbauer parameters", "of": {"nucleus": "119Sn"}, "method": {"name": "r²SCAN+rVV10", "program": "dft", "known_error": "In our tests its isomer shifts missed 27 measured ones by 0.12 mm/s on average, and its splittings were typically a quarter off, and too large for tin(II)."}, "notes": ["The parameters are for atoms at rest. Velocities are for the γ ray of 23.87 keV. The splitting has the sign of eQVzz, for the excited level's tabulated quadrupole moment Q of −132 mb (Stone, IAEA, INDC(NDS)-0833, 2021).", "The isomer shift is against CaSnO₃ or SnO₂, from the density at the nucleus by a straight line that is fitted to the measured shifts of 27 sites. How well it ranks similar crystals hasn't been tested.", "Spin–orbit coupling is left out, which can move the gradients at and beside Sn and Sb. In our tests it moved some heavy elements' by next to nothing, and Bi's in Bi₂Se₃ by over half.", "The remaining notes are on the crystal's structure and ground state.", "The gap of a halide in r²SCAN+rVV10 is typically 25 to 35% too narrow, by our tests."], "caution": "The crystal's structure or ground state is in some doubt; see the notes after the results.", "structure": {"cell": {"a": 4.642, "b": 8.894, "c": 10.752}, "sites": [["Sn", "4c", 0.0116, 0.25, 0], ["Sb", "4d", 0.4537, 0.5211, 0.25], ["F", "4d", 0.1915, 0.693, 0.25], ["F", "8e", 0.1524, 0.0411, 0.615], ["F", "8e", 0.3649, 0.1672, 0.1094]], "relaxed_in": "r²SCAN+rVV10", "starting_structure": "a guess, made by putting other elements into another crystal's structure, and relaxing or resizing it with learned potentials"}, "values": {"sites": {"Sn": {"isomer_shift_mm_per_s": 3.94, "quadrupole_splitting_mm_per_s": 1.4, "Vzz_1e21_V_per_m2": -16.9, "asymmetry": 0.07, "Vzz_axis": "along a"}}}, "ground_state": {"method": "r²SCAN+rVV10", "program": "dft", "energy_above_hull_meV_per_atom": 0, "magnetic_order": "none"}, "notes_on_the_results": {"notes": ["By Löwdin's projections, Sn's valence shell holds 1.83 s and 1.04 p electrons, of which the p orbital along the axis of Vzz holds 0.45 electrons, and the two across it 0.30 each on average. These counts move charge from anions to cations, so they compare only between sites with like neighbours, and to about 0.03 electron. In our tests an imbalance of under 0.2 electron followed the gradient poorly. In a few test crystals an s electron was worth about +3.6 mm/s of shift, and a p electron −0.4.", "The remaining notes are on the crystal's structure and ground state.", "Learned potentials relaxed some other structures of this formula and put them higher, and DFT didn't calculate them, so one may still be lower."]}, "run_times": {"this_property": ["r²SCAN+rVV10 single point with electric field gradients (28 atoms, 96 k-points): 14 s on 16 vCPUs (AMD EPYC).", "r²SCAN+rVV10 single point (28 atoms, 96 k-points): 20 s on 16 vCPUs (AMD EPYC).", "Together these used 9.1 vCPU-minutes."]}}